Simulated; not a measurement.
{"formula": "Hg3Se2S", "space_group": "Cc", "property": "a calculation that gave no result", "of": {"calculation": "the study of a defect", "settings": {"put": "vacancy", "on": "S", "light": true}}, "method": {"name": "the study of a defect, for the crystal as relaxed in r²SCAN+rVV10", "program": "dft"}, "caution": "The crystal's structure or ground state is in some doubt; see the notes after the results.", "structure": {"cell": {"a": 7.42, "b": 12.857, "c": 7.419, "beta": 109.44}, "sites": [["Hg", "4a", 0, 0.0778, 0], ["Hg", "4a", 0.0017, 0.2431, 0.5148], ["Hg", "4a", 0.0131, 0.4165, 0.0179], ["Se", "4a", 0.3795, 0.0848, 0.1369], ["Se", "4a", 0.3805, 0.2529, 0.6354], ["S", "4a", 0.3791, 0.4192, 0.1351]], "relaxed_in": "r²SCAN+rVV10", "starting_structure": "a calculated one from the Alexandria database"}, "ground_state": {"method": "r²SCAN+rVV10", "program": "dft", "energy_above_hull_meV_per_atom": 32, "magnetic_order": "none"}, "notes_on_the_results": {"notes": ["The crystal has no gap in HSE06, so its defects have no levels.", "The remaining notes are on the crystal's structure and ground state.", "The ground state's bands, in r²SCAN+rVV10, touch or overlap only slightly, and that functional can close a real gap."]}, "run_times": {"this_calculation": ["r²SCAN single point (12 atoms, 3×3×3 k-mesh): 15 s on 4 vCPUs (AMD EPYC).", "r²SCAN single point (12 atoms, 288 k-points): 30 s on 16 vCPUs (AMD EPYC).", "r²SCAN single point with band energies, 2 runs (12 atoms, 135 k-points): 19 s (bands at 5 k-points) and 37 s (bands at 211 k-points) on 16 vCPUs (AMD EPYC).", "HSE06 single point (12 atoms, 60 k-points): 3.3 min on 16 vCPUs (AMD EPYC).", "Together these used 76 vCPU-minutes."]}}